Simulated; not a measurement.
{"formula": "Ca2VO4Cl", "space_group": "Pbcm", "property": "point defect", "of": {"defect": "V vacancy"}, "method": {"name": "DD-RSH-CAM supercell at one k-point, with the atoms held where r²SCAN left them after a search in PBEsol, and corrected for its size", "program": "VASP 6.6.1, with our DFT code for the band gap and the permittivities, and pydefect 0.10.1 for the correction"}, "notes": ["Charges from +3 to −5 were calculated, in a supercell of 64 atoms whose images lie 9.5 Å apart. There, at one mean-value k-point, away from Γ, VASP relaxed 64 defect structures with PBEsol, and then, with r²SCAN, the best at each charge that the defect held. A relaxation stops, often at its first step in the second functional, once it is predicted to gain under 4 meV more in the first or 8 meV in the second, and that gain is counted. One that runs out of steps may have up to 50 meV left. The size correction (after Kumagai and Oba) uses a static permittivity of 8.7 to 11.1 by axis.", "Only the nearest neighbours are listed, so longer bonds may be left out.", "The remaining notes are on the crystal's structure and ground state.", "In our tests on thirteen oxides of pentavalent V, the gap in r²SCAN was from 13% narrower than the measured one to 30% wider, and more often wider."], "caution": "Some of these results are doubtful; see the notes after them.", "structure": {"cell": {"a": 6.291, "b": 7.13, "c": 11.036}, "sites": [["Ca", "4c", 0.1207, 0.25, 0], ["Ca", "4d", 0.3603, 0.528, 0.25], ["V", "4c", 0.6258, 0.25, 0], ["O", "8e", 0.2107, 0.5651, 0.0286], ["O", "8e", 0.464, 0.231, 0.624], ["Cl", "4d", 0.0146, 0.808, 0.25]], "relaxed_in": "r²SCAN", "starting_structure": "a measured one from the Crystallography Open Database"}, "values": {"host_band_gap_eV": 6.8, "stable_charges": [2, 1, 0, -1, -2, -3, -4, -5], "further_charges_may_be_stable": true, "transition_levels": [{"charges": "+2/+1", "above_valence_band_eV": 1.71, "below_conduction_band_eV": 5.09}, {"charges": "+1/0", "above_valence_band_eV": 3.09, "below_conduction_band_eV": 3.71}, {"charges": "0/-1", "above_valence_band_eV": 4.25, "below_conduction_band_eV": 2.55}, {"charges": "-1/-2", "above_valence_band_eV": 4.33, "below_conduction_band_eV": 2.47}, {"charges": "-2/-3", "above_valence_band_eV": 5.08, "below_conduction_band_eV": 1.72}, {"charges": "-3/-4", "above_valence_band_eV": 5.4, "below_conduction_band_eV": 1.4}, {"charges": "-4/-5", "above_valence_band_eV": 6.01, "below_conduction_band_eV": 0.79}]}, "ground_state": {"method": "r²SCAN", "program": "our DFT code", "energy_above_hull_meV_per_atom": 0, "magnetic_order": "none"}, "notes_on_the_results": {"notes": ["VASP then ran DD-RSH-CAM on nine of the defect's structures and on the perfect cell, with the atoms held. Those are the states that were stable in r²SCAN or might become so, and the hybrid hasn't tested any other charge. The valence-band top is the perfect cell's highest level, moved by r²SCAN's step from its k-point to the true top, and the gap of 6.8 eV is DD-RSH-CAM's by our DFT code. DD-RSH-CAM's share of exact exchange falls from 100% at short range to 30% at long range, which is the inverse of the crystal's electronic permittivity, and is half way between at 0.3 Å. Where a band edge is made of d levels whose shell isn't full, DD-RSH-CAM's gap can be far too wide: by 1 to 3 eV in the monoxides from MnO to NiO (Liu et al., 2020, J. Phys.: Condens. Matter 32, 015502). In our tests it is 0.7 eV too wide in TiO₂, whose shell is empty, and in LiCoO₂, whose cobalt has no moment, it is 6.5 eV where HSE06 gives 4.2.", "As the Fermi level rises through the gap, the defect's charge goes from +2 to +1, then 0, then −1, then −2, then −3, then −4, then −5. (+2/+1) lies 1.71 eV above the valence-band top and 5.09 eV below the conduction-band bottom. (+1/0) lies 3.09 eV above the valence-band top and 3.71 eV below the conduction-band bottom. (0/−1) lies 4.25 eV above the valence-band top and 2.55 eV below the conduction-band bottom. (−1/−2) lies 4.33 eV above the valence-band top and 2.47 eV below the conduction-band bottom. (−2/−3) lies 5.08 eV above the valence-band top and 1.72 eV below the conduction-band bottom. (−3/−4) lies 5.40 eV above the valence-band top and 1.40 eV below the conduction-band bottom. (−4/−5) lies 6.01 eV above the valence-band top and 0.79 eV below the conduction-band bottom.", "Counting from the valence-band top, the study from r²SCAN's energies, in HSE06's gap of 4.9 eV, has (+2/+1) at 1.40 eV; (+1/0) at 2.03 eV; (0/−1) at 2.91 eV; (−1/−2) at 3.27 eV; (−2/−3) at 3.75 eV; (−3/−4) unsettled at 4.16 eV; (−4/−5) at 4.74 eV. That puts (+2/+1) 3.53 eV, (+1/0) 2.90 eV, (0/−1) 2.02 eV, (−1/−2) 1.66 eV, (−2/−3) 1.18 eV and (−4/−5) 0.19 eV below HSE06's conduction-band bottom. That study's energy at a charge of −4 isn't plain r²SCAN's, whose self-interaction tends to spread a carrier. The trapped hole's energy is taken from its orbital, as calculated in the same structure without that carrier.", "At a charge of −5, its 4 nearest O (at first 1.71 Å away) move by 0.2 to 0.5 Å outwards. At a charge of −4, with one unpaired electron and 89% of the atoms' spin on one O, its 4 nearest O (at first 1.71 Å away) move by 0.2 to 0.4 Å outwards. At a charge of −3, one O atom nearby moves 1.0 Å, and then has 1 O at 1.50 Å, while 2 other O atoms move 0.5 to 0.7 Å. At a charge of −2, with one unpaired electron and 98% of the atoms' spin on two O, one O atom nearby moves 1.2 Å, and then has 1 O at 1.34 Å, while one other O atom moves 0.8 Å. At a charge of −1, one O atom nearby moves 1.6 Å, into the empty site, and then has 2 O at 1.47 to 1.50 Å.", "At a charge of +2, DD-RSH-CAM leaves a force of 3.5 eV/Å, net of any in the perfect cell, on an atom, so that state might gain up to some tenths of an eV by relaxing. With self-interaction taken out, the study in r²SCAN traps a hole 4.74 eV from the valence-band top, at a charge of −4. Methods can differ by half an eV or more on such a carrier, even on one structure.", "At a charge of +1 at least one starting structure didn't settle, or rearranged the whole cell, and is left out. At a charge of −3 or above, the vacancy's holes can bond the anions around it in many ways. So further starting structures brought those anions together, or moved one towards the empty site. The most promising new structures, if any, were also relaxed in r²SCAN, and count where it finds them clearly lower. A still lower one isn't ruled out. At a charge of −5 the correction for the cell's size is 5.8 eV. It takes the charge as a point, and hasn't been tested here at so high a charge, so what rests on that state is less sure than usual. Not every starting structure settled in the search for a distortion that traps a hole at a charge of −5, so a lower state at a charge of −4 may have been missed.", "The study in r²SCAN has these doubts, which the hybrid hasn't tested. With the Fermi level at the conduction-band bottom, Ca on V's site and a distant vacancy of Ca together cost 2.5 eV less, so there this vacancy may turn into such a pair.", "The charge −1 is stable by only 0.04 eV, which is within this method's error, so it may not be stable at all. In the study in r²SCAN, the last electron at a charge of −4 and −5 is bound hardly more deeply, if at all, than one that traps itself in the perfect crystal, which gains 1.01 eV with its self-interaction avoided. So it may belong or pass to the host, and those charges may not be stable."], "on_the_method": {"known_error": "This sort of defect wasn't checked systematically, but donors' levels deeper than 0.1 eV were 0.4 eV from measured ones on average, and anion vacancies' 0.2 eV."}}, "run_times": {"this_property": ["Our DFT code, r²SCAN DFPT permittivity and Born charges with their ground state (32 atoms, 24 k-points, further k-points of its own for the field's response): 23 s on 16 vCPUs (AMD EPYC).", "Our DFT code, RPA@r²SCAN dielectric matrix at one q-point with its ground state (32 atoms, 2 k-points, 2,065 empty bands, 150 eV screening cutoff): 2.4 min on 16 vCPUs (Intel Xeon).", "Our DFT code, DD-RSH-CAM single point (32 atoms, 12 k-points): 3.8 min on 16 vCPUs (Intel Xeon).", "Our DFT code, DD-RSH-CAM's screened stand-in single point with band energies (32 atoms, 12 k-points, bands at 1 k-point): 2.0 min on 16 vCPUs (AMD EPYC).", "Our DFT code, r²SCAN single point (32 atoms, 24 k-points): 44 s on 4 vCPUs (Intel Xeon).", "Our DFT code, HSE06 single point with band energies (32 atoms, 12 k-points, bands at 1 k-point): 3.4 min on 16 vCPUs (Intel Xeon).", "Our DFT code, r²SCAN single point with band energies (32 atoms, 54 k-points, bands at 4 k-points): 11 s on 16 vCPUs (Intel Xeon).", "Our DFT code, r²SCAN DFPT Γ-point phonons, permittivity and Born charges with their ground state (32 atoms, 24 k-points, further k-points of its own for the field's response): 2.1 min on 16 vCPUs (Intel Xeon).", "pydefect, finite-size charge corrections, 91 runs: 1 to 6 s each on 4 vCPUs, summing to 3.5 min.", "Its runs, timed or not, include those on the perfect crystal, and the semilocal search for the defect's structures."]}}